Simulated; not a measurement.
{"formula": "BiScO3", "space_group": "Pnma", "property": "lattice thermal conductivity", "of": {"temperature_K": 300}, "method": {"name": "the phonons' Boltzmann equation with three-phonon, four-phonon and isotope scattering, and wave-like tunnelling between branches, on forces from r²SCAN", "program": "The DFT code, phono3py 4.13 and FourPhonon 1.3, with our own scripts for the force constants", "known_error": "In our test of r²SCAN near 300 K on 7 crystals with such strongly damped phonons, it was typically a factor of 1.4 from the measured value, and mostly too low."}, "notes": ["The crystal is taken as perfectly ordered, and any mixing of its elements on one kind of site, as in a solid solution, would usually lower the conductivity, and greatly if their masses differ widely.", "The conductivity is a mean over directions, for the perfect lattice as it is at 0 K, whether or not that survives to this temperature.", "The force constants were fitted to the forces in 70 randomly displaced supercells, with Born charges found by perturbation theory with r²SCAN.", "The strongest bonds set the cubic forces' share, which says little of a loosely held atom.", "The carriers' medians are weighted by the heat that each mode carries, and that of the free path needn't be the product of the other two. These medians follow whichever modes still carry the heat, so more scattering can raise them.", "Branches are counted from the lowest at each wavevector.", "The phonons' mesh has 315 wavevectors, and a listed mode's share of the heat is that of all its equivalent wavevectors together. The modes nearest Γ also stand for the longer waves that the mesh misses, so their shares, and those of the lowest frequencies, depend on the mesh. The four-phonon rates are sampled at random, so the lifetime and share of a mode that is scattered mostly that way can be far off.", "Tunnelling between branches is in the conductivity, and is left out of the shares of the heat and of the medians.", "Wavevectors q are in the reciprocal axes of the conventional cell.", "The vibrations are calculated without spin–orbit coupling, which can shift them with such heavy atoms.", "The remaining notes are on the crystal's structure and ground state.", "A crystal with this formula and space group has been made, but this one began from another, predicted structure, and needn't have the same arrangement of atoms.", "A real form can lie above another if it is made at high pressure or temperature. DFT can also misrank two forms, as r²SCAN puts rutile above anatase, and hcp Co above bcc.", "With spin–orbit coupling a gap in r²SCAN is usually too narrow, so it needn't be nearer the real one than the gap without."], "caution": "Some of these results are doubtful; see the notes after them.", "values": {"conductivity_W_per_m_K": 2.8, "conductivity_by_axis_W_per_m_K": {"a": 2.7, "b": 2.7, "c": 2.8}, "isotopically_pure_conductivity_W_per_m_K": 2.8, "conductivity_in_100_nm_grains_W_per_m_K": 2.2, "conductivity_by_axis_within_one_100_nm_grain_W_per_m_K": {"a": 2.1, "b": 2.1, "c": 2.2}, "frequency_below_which_heat_is_carried_in_100_nm_grains_cm-1": {"50%": 73, "90%": 286}, "percent_of_heat_by_the_lowest_three_branches_in_100_nm_grains": 44, "lattice_thermal_diffusivity_mm2_per_s": 1.0, "isochoric_heat_capacity_MJ_per_m3_K": 2.64, "heat_carriers": {"median_free_path_nm": 19, "median_speed_km_per_s": 2.5, "median_lifetime_ps": 9.6, "percent_of_heat_capacity_that_carries_half_the_heat": 0.52}, "frequency_below_which_heat_is_carried_cm-1": {"50%": 49, "90%": 262}, "percent_of_heat_by_frequency_cm-1": {"0 to 50": 50, "50 to 100": 21, "100 to 150": 4, "150 to 200": 6, "200 to 250": 7, "250 to 300": 6, "300 to 350": 3, "over 350": 2}, "percent_of_heat_by_branch": {"1": 17, "2": 19, "3": 22, "4": 1, "5": 2, "6": 1, "7 to 60": 37}, "modes_that_carry_the_most_heat": [{"branch": 3, "at": "q = (1/7, 0, 0)", "equivalent_wavevectors": 2, "frequency_cm-1": 45, "speed_km_per_s": 5.0, "lifetime_ps": 25, "percent_of_heat": 5.7}, {"branch": 3, "at": "q = (0, 0, 1/9)", "equivalent_wavevectors": 2, "frequency_cm-1": 38, "speed_km_per_s": 5.3, "lifetime_ps": 26, "percent_of_heat": 4.9}, {"branch": 3, "at": "q = (0, 1/5, 0)", "equivalent_wavevectors": 2, "frequency_cm-1": 44, "speed_km_per_s": 4.5, "lifetime_ps": 24, "percent_of_heat": 4.4}, {"branch": 1, "at": "q = (1/7, 0, 1/9)", "equivalent_wavevectors": 4, "frequency_cm-1": 30, "speed_km_per_s": 2.6, "lifetime_ps": 37, "percent_of_heat": 3.7}, {"branch": 2, "at": "q = (1/7, 1/5, 1/9)", "equivalent_wavevectors": 8, "frequency_cm-1": 39, "speed_km_per_s": 2.5, "lifetime_ps": 21, "percent_of_heat": 3.5}, {"branch": 2, "at": "q = (0, 1/5, 0)", "equivalent_wavevectors": 2, "frequency_cm-1": 27, "speed_km_per_s": 3.1, "lifetime_ps": 35, "percent_of_heat": 3.0}, {"branch": 3, "at": "q = (1/7, 0, 1/9)", "equivalent_wavevectors": 4, "frequency_cm-1": 56, "speed_km_per_s": 4.4, "lifetime_ps": 11, "percent_of_heat": 3.0}, {"branch": 2, "at": "q = (0, 0, 1/9)", "equivalent_wavevectors": 2, "frequency_cm-1": 22, "speed_km_per_s": 3.1, "lifetime_ps": 37, "percent_of_heat": 2.4}], "heat_capacity_weighted_anharmonic_linewidth_percent_of_frequency": 4.1, "cubic_forces_at_classical_thermal_displacements_percent_of_harmonic": 16, "four_phonon_percent_of_heat_carrying_phonons_scattering": 21, "tunnelling_percent_of_conductivity": 20}, "structure": {"cell": {"a": 5.866, "b": 8.035, "c": 5.549}, "sites": [["Bi", "4c", 0.0402, 0.25, 0.4898], ["Sc", "4a", 0, 0, 0], ["O", "4c", 0.4644, 0.25, 0.6166], ["O", "8d", 0.1907, 0.555, 0.6822]], "relaxed_in": "r²SCAN", "starting_structure": "a calculated one from the Alexandria database"}, "ground_state": {"method": "r²SCAN", "program": "dft", "energy_above_hull_meV_per_atom": 36, "magnetic_order": "none"}, "notes_on_the_results": {"notes": ["The conductivity would be 27% higher without four-phonon scattering, and unchanged in the relaxation-time approximation.", "Our own correction for the longest sound waves, which phono3py's mesh samples poorly, gives 14% of the conductivity.", "The grains' walls are taken to scatter every phonon. The conductivity in grains includes 0.54 W/(m K) of tunnelling, which was calculated again with the walls' scattering added to the modes' widths. The values by axis within one grain include tunnelling.", "Tunnelling isn't calculated again for the mean values without four-phonon scattering and with one isotope of each element, but is held at 0.54 W/(m K).", "By the fitted force constants, the lowest optical mode at Γ is 69 cm⁻¹, moving the atoms mostly along a, with 90% of its kinetic energy on Bi; and the lowest mode of the waves that double the cell, at q = (1/2, 0, 1/2), is 35 cm⁻¹, moving the atoms mostly along b, with 83% of its kinetic energy on Bi. Under 40 cm⁻¹ the fit can be off by tens of cm⁻¹, and can hide a weak instability. A mode can be low because its atoms are heavy, so these shares needn't show which atom is held most loosely.", "At 300 K its phonons are strongly damped. Heat then also shifts their frequencies, which is left out, and can change the value by a third or more.", "A separate calculation of its harmonic spectrum, by frozen waves, found no imaginary mode at its own wavevectors.", "The remaining notes are on the crystal's structure and ground state.", "Another structure of this formula, one from the Materials Project in space group C2/c, lies 11 meV per atom below the crystal.", "Without spin–orbit coupling, a wide gap in r²SCAN of an oxide of Bi is typically within about 10% of the measured edge of absorption."]}, "run_times": {"this_property": ["Drawing of randomly displaced supercells: 2 s on 4 vCPUs (AMD EPYC).", "r²SCAN single point, 74 runs: from 6 s (60 atoms, 6 k-points) to 31 s (100 atoms, 2×2×2 k-mesh) on 16 vCPUs, summing to 19 min.", "r²SCAN DFPT permittivity and Born charges with their ground state (20 atoms, 36 k-points, further k-points of its own for the field's response): 18 s on 16 vCPUs (AMD EPYC).", "phono3py and FourPhonon, phonon Boltzmann transport with three-phonon scattering and randomly sampled four-phonon processes, after a fit of force constants to given forces (20 atoms, 315 three-phonon q-points): 4.3 min on 16 vCPUs (AMD EPYC).", "Together these used 6.3 vCPU-hours."]}}